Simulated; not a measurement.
{"formula": "SrWON2", "space_group": "P1", "property": "point defect", "of": {"defect": "W on Sr's site", "site": ["Sr", "1a", 0.7432, 0.7678, 0.7451]}, "method": {"name": "HSE06 supercell at one k-point, with the atoms held where r²SCAN left them after a search in PBEsol, and corrected for its size", "program": "VASP 6.6.1, with our DFT code for the band gap and the permittivities, and pydefect 0.10.1 for the correction"}, "notes": ["Only the nearest neighbours are listed, so longer bonds may be left out."], "caution": "Some of these results are doubtful; see the notes after them.", "values": {"host_band_gap_eV": 1.41, "stable_charges": null, "transition_levels": [{"charges": "+4/+2", "above_valence_band_eV": 1.08, "below_conduction_band_eV": 0.33}, {"charges": "+2/+1", "above_valence_band_eV": null, "below_conduction_band_eV": null}, {"charges": "+1/0", "above_valence_band_eV": null, "below_conduction_band_eV": null}]}, "structure": {"cell": {"a": 5.613, "b": 5.664, "c": 9.802, "alpha": 74.53, "beta": 73.71, "gamma": 60.72}, "sites": [["Sr", "1a", 0, 0, 0], ["Sr", "1a", 0.2345, 0.2729, 0.2445], ["Sr", "1a", 0.4874, 0.5349, 0.4836], ["Sr", "1a", 0.7432, 0.7678, 0.7451], ["W", "1a", 0.1028, 0.1576, 0.6115], ["W", "1a", 0.386, 0.3946, 0.8575], ["W", "1a", 0.6352, 0.6164, 0.1075], ["W", "1a", 0.8409, 0.9211, 0.3731], ["O", "1a", 0.2469, 0.7507, 0.2658], ["O", "1a", 0.2693, 0.1867, 0.7797], ["O", "1a", 0.4949, 0.0039, 0.036], ["O", "1a", 0.773, 0.7159, 0.2675], ["N", "1a", 0.0091, 0.5044, 0.5214], ["N", "1a", 0.2609, 0.7146, 0.7431], ["N", "1a", 0.4762, 0.5272, 0.0013], ["N", "1a", 0.5114, 1.0057, 0.5053], ["N", "1a", 0.7396, 0.2472, 0.2466], ["N", "1a", 0.7596, 0.2258, 0.7665], ["N", "1a", 0.9836, 0.507, 1.0007], ["N", "1a", 0.9972, 0.029, 0.4967]], "relaxed_in": "r²SCAN", "starting_structure": "a calculated one from the Open Quantum Materials Database"}, "ground_state": {"method": "r²SCAN", "program": "our DFT code", "energy_above_hull_meV_per_atom": 0, "magnetic_order": "none"}, "notes_on_the_results": {"notes": ["Charges from +4 to +2 were calculated, in a supercell of 60 atoms whose images lie 9.7 Å apart. There, at one mean-value k-point, away from Γ, VASP relaxed 13 defect structures with PBEsol, and then, with r²SCAN, the best at each charge that the defect held. A relaxation stops, often at its first step in the second functional, once it is predicted to gain under 4 meV more in the first or 8 meV in the second, and that gain is counted. One that runs out of steps may have up to 50 meV left. The size correction (after Kumagai and Oba) uses a static permittivity of 26 to 74 by axis. Of three sites it is on the one that is lowest at a charge of +4, by 0.35 and 1.44 eV in PBEsol. Its other charges were started only there, and on another site its levels may differ. Of the four sites that Sr has, only three were calculated.", "VASP then ran HSE06 on three of the defect's structures and on the perfect cell, with the atoms held. Those are the states that were stable in r²SCAN or might become so, with any other spin that lay lowest in PBEsol but that neither of the two could hold, and the hybrid hasn't tested any other charge. The valence-band top is the perfect cell's highest level, moved by r²SCAN's step from its k-point to the true top, and the gap of 1.4 eV is HSE06's by our DFT code. These values leave out spin–orbit coupling, which narrows the ground state's gap by 0.02 eV.", "The study in r²SCAN has these doubts. No charge more negative than +2 was calculated. The defect may rearrange again to take more carriers, so which of those are stable isn't known. The hybrid ran only on its structures, so a level beside a charge of +1 and 0 isn't settled here either.", "As the Fermi level rises through the gap, the defect's charge seems to go from +4 to +2, then +1, then 0. (+4/+2) lies 1.08 eV above the valence-band top and 0.33 eV below the conduction-band bottom. It takes more than one electron at once (negative U), and there the charge +3 lies 0.19 eV higher. (+2/+1) is shallow: no supercell had that charge, and a hydrogen-like model with a calculated band mass of 0.61 free-electron masses binds it by roughly 0.017 eV. (+1/0) is shallow: no supercell had that charge, and a hydrogen-like model with a calculated band mass of 0.61 free-electron masses binds it by under 0.01 eV. No negative state was found to be stable in the gap.", "Counting from the valence-band top, the study from r²SCAN's energies, in the same gap, has (+4/+2) at 1.11 eV; (+2/+1) shallow, about 0.017 eV from the conduction-band bottom by a hydrogen-like model; (+1/0) shallow, under 0.01 eV from the conduction-band bottom by a hydrogen-like model. Not all of that study's levels are settled.", "At a charge of +4, it has 6 N at 1.88 to 3.01 Å and 1 O at 2.16 Å, where Sr had 1 O at 2.56 Å and 9 N at 2.64 to 2.98 Å (of which 3 N are now 3.76 to 3.82 Å away), and lies 1.0 Å off the site, and one N atom has moved 0.8 Å towards the defect's site. At a charge of +2, it has 5 N at 1.88 to 2.95 Å and 1 O at 2.22 Å, where Sr had 1 O at 2.56 Å and 9 N at 2.64 to 2.98 Å (of which 4 N are now 3.15 to 3.93 Å away), and lies 1.1 Å off the site, and one N atom has moved 0.8 Å towards the defect's site.", "Where W has a partly filled d or f shell, its levels are less sure, since its structures and spins come from semilocal functionals, and a hybrid too can misplace such a shell. No run was made at a charge of +1 and 0, so a deeper state there isn't ruled out. No run was made at a negative charge, since the search stops where PBEsol shows no level of the defect's own for more electrons, so such a state isn't ruled out.", "The remaining notes are on the crystal's structure and ground state.", "At its size, the gap in r²SCAN is typically 20 to 40% too narrow, by our tests, and can be under half the real one."], "on_the_method": {"known_error": "This sort of defect wasn't checked systematically, but donors' levels deeper than 0.1 eV were 0.3 eV from measured ones on average, and anion vacancies' 0.5 eV."}}, "run_times": {"this_property": ["Our DFT code, r²SCAN single point (20 atoms, 32 k-points): 16 s on 4 vCPUs (AMD EPYC).", "Our DFT code, HSE06 single point with band energies (20 atoms, 75 k-points, bands at 1 k-point): 3.2 min on 32 vCPUs (AMD EPYC).", "Our DFT code, r²SCAN single point with band energies (20 atoms, 75 k-points, bands at 4 k-points): 12 s on 16 vCPUs (AMD EPYC).", "Our DFT code, r²SCAN DFPT Γ-point phonons, permittivity and Born charges with their ground state (20 atoms, 108 k-points, further k-points of its own for the field's response): 4.7 min on 16 vCPUs (AMD EPYC).", "pydefect, finite-size charge corrections, 19 runs: 2 to 3 s each on 4 vCPUs (Intel Xeon), summing to 40 s.", "Its runs, timed or not, include those on the perfect crystal, and the semilocal search for the defect's structures."]}}